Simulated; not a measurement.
{"series": "On surfaces of AlF₃, BCl₃ hands one Cl to a metal atom that has 1 already, and leaves with one of the surface's halogen atoms", "what_changes": "the face or the site", "about": "These values are gathered from the members' own records, and the series may have further members that aren't given here. A pair of members is compared in the methods that have both. The methods disagree on it if two put it in opposite orders, each by more than any stated margin, and it's otherwise too close to tell if one is within that margin. Signs are counted likewise. A percentage is null where the mean size is within the margin. Agreement between methods doesn't show that they're right.", "quantities": [{"quantity": "the adsorption energy, in eV", "methods_and_checks": ["A model of a step in thermal atomic layer etching. Materials and reagents are varied systematically, so this pair needn't be a known or workable etch. A star marks what is bound to the surface. Each gas is the one written molecule, though some would condense or form dimers, as those of Al and Ga do strongly. Plane-wave PAW DFT on slabs in the DFT code, with no zero-point terms. A learned potential proposed the structures, r²SCAN+rVV10 converged them, and any other method is a single point on those. This sort missed our check against the temperatures at which chlorosilanes begin to exchange Cl for F on fluoride powders, which tests only an order. Over 14 cases, the path's highest point over the free reagent in r²SCAN+rVV10 put 16 of 22 like pairs (73%) in the measured order, where the mark was 75% and chance gives 50%. No other reagent or sort of surface was tested. Si(CH₃)₄, which doesn't react, lay above SiCl₄ on 5 of the 5 fluorides that have both values, where the mark was 5 of 6. No single step's measured barrier was found. RPBE has no dispersion term, so can put a state that dispersion binds, as it does a large adsorbed molecule, far too high. The methods' agreement is therefore also counted without it. A search with twice the effort and another seed led DFT to a highest saddle or a product over 0.1 eV lower in 8 of 28 repeated cases (by up to 1.19 eV), and to another sort of outcome in 3. On bare oxides alone, it found a lower one in 4 of 7. "], "members": [{"member": "α-AlF₃(01-12) at its fivefold site", "note": "No reliable value was found."}, {"member": "α-AlF₃(01-12) at its sixfold site", "note": "F* + BCl₃ → Cl* + BFCl₂. The gas is bound as an adduct, by its B to the surface's F. Once the gas had left, the ligand moved to another atom. Its own record lists a doubt.", "r²SCAN+rVV10": -1.05, "HSE06-D3(BJ)": -0.96, "rev-vdW-DF2": -0.78, "RPBE": 0.23, "ωB97M-V": -1.05}, {"member": "α-AlF₃(01-12) with one added AlF₃ unit", "note": "F* + BCl₃ → Cl* + BFCl₂. The gas is bound as an adduct, by its B to the surface's F. Its own record lists a doubt.", "r²SCAN+rVV10": -1.11, "HSE06-D3(BJ)": -1.03, "rev-vdW-DF2": -0.84, "RPBE": 0.15, "ωB97M-V": -1.11}], "agreement": {"margin": 0.03, "all methods but RPBE": {"on_each_member's_sign": {"agree": 2, "disagree": 0}, "on_each_pair's_order": {"agree": 1, "disagree": 0}}, "all methods": {"on_each_member's_sign": {"agree": 0, "disagree": 2}, "on_each_pair's_order": {"agree": 1, "disagree": 0}}, "HSE06-D3(BJ) against r²SCAN+rVV10": {"on_each_member's_sign": {"agree": 2, "disagree": 0}, "on_each_pair's_order": {"agree": 1, "disagree": 0}, "mean_difference": 0.085, "mean_absolute_difference_as_percent_of_the_mean_size": 7.9, "mean_absolute_difference_in_changes_between_members_as_percent_of_their_mean_size": 16.7}, "rev-vdW-DF2 against r²SCAN+rVV10": {"on_each_member's_sign": {"agree": 2, "disagree": 0}, "on_each_pair's_order": {"agree": 1, "disagree": 0}, "mean_difference": 0.27, "mean_absolute_difference_as_percent_of_the_mean_size": 25.0, "mean_absolute_difference_in_changes_between_members_as_percent_of_their_mean_size": 0.0}, "ωB97M-V against r²SCAN+rVV10": {"on_each_member's_sign": {"agree": 2, "disagree": 0}, "on_each_pair's_order": {"agree": 1, "disagree": 0}, "mean_difference": 0.0, "mean_absolute_difference_as_percent_of_the_mean_size": 0.0, "mean_absolute_difference_in_changes_between_members_as_percent_of_their_mean_size": 0.0}, "RPBE against r²SCAN+rVV10": {"on_each_member's_sign": {"agree": 0, "disagree": 2}, "on_each_pair's_order": {"agree": 1, "disagree": 0}, "mean_difference": 1.27, "mean_absolute_difference_as_percent_of_the_mean_size": 117.6, "mean_absolute_difference_in_changes_between_members_as_percent_of_their_mean_size": 33.3}}}, {"quantity": "the reaction energy, in eV", "methods_and_checks": ["A model of a step in thermal atomic layer etching. Materials and reagents are varied systematically, so this pair needn't be a known or workable etch. A star marks what is bound to the surface. Each gas is the one written molecule, though some would condense or form dimers, as those of Al and Ga do strongly. Plane-wave PAW DFT on slabs in the DFT code, with no zero-point terms. A learned potential proposed the structures, r²SCAN+rVV10 converged them, and any other method is a single point on those. This sort missed our check against the temperatures at which chlorosilanes begin to exchange Cl for F on fluoride powders, which tests only an order. Over 14 cases, the path's highest point over the free reagent in r²SCAN+rVV10 put 16 of 22 like pairs (73%) in the measured order, where the mark was 75% and chance gives 50%. No other reagent or sort of surface was tested. Si(CH₃)₄, which doesn't react, lay above SiCl₄ on 5 of the 5 fluorides that have both values, where the mark was 5 of 6. No single step's measured barrier was found. RPBE has no dispersion term, so can put a state that dispersion binds, as it does a large adsorbed molecule, far too high. The methods' agreement is therefore also counted without it. A search with twice the effort and another seed led DFT to a highest saddle or a product over 0.1 eV lower in 8 of 28 repeated cases (by up to 1.19 eV), and to another sort of outcome in 3. On bare oxides alone, it found a lower one in 4 of 7. "], "members": [{"member": "α-AlF₃(01-12) at its fivefold site", "note": "F* + BCl₃ → Cl* + BFCl₂. Once the gas had left, the ligand moved to another atom. A first search with the ligand held on the reacting atom put it 0.2 eV higher in r²SCAN+rVV10. Its starting surface may be metastable. Its own record lists a doubt.", "r²SCAN+rVV10": -0.26, "HSE06-D3(BJ)": -0.3, "rev-vdW-DF2": -0.21, "RPBE": -0.12, "ωB97M-V": -0.31}, {"member": "α-AlF₃(01-12) at its sixfold site", "note": "F* + BCl₃ → Cl* + BFCl₂. Once the gas had left, the ligand moved to another atom. A first search with the ligand held on the reacting atom put it 0.5 eV higher in r²SCAN+rVV10. Its own record lists a doubt.", "r²SCAN+rVV10": -0.26, "HSE06-D3(BJ)": -0.29, "rev-vdW-DF2": -0.21, "RPBE": -0.12, "ωB97M-V": -0.31}, {"member": "α-AlF₃(01-12) with one added AlF₃ unit", "note": "F* + BCl₃ → Cl* + BFCl₂. The surface after is in the lowest form that was found with the ligand on that atom, and not the path's own. In that form the metal atom has moved by 3.6 Å, and the value includes that. Its own record lists a doubt.", "r²SCAN+rVV10": -0.14, "rev-vdW-DF2": -0.15, "RPBE": -0.01, "HSE06-D3(BJ)": -0.17, "ωB97M-V": -0.2}], "agreement": {"margin": 0.03, "all methods but RPBE": {"on_each_member's_sign": {"agree": 3, "disagree": 0}, "on_each_pair's_order": {"agree": 2, "disagree": 0, "too_close_to_tell": 1}}, "all methods": {"on_each_member's_sign": {"agree": 2, "disagree": 0, "too_close_to_tell": 1}, "on_each_pair's_order": {"agree": 2, "disagree": 0, "too_close_to_tell": 1}}, "HSE06-D3(BJ) against r²SCAN+rVV10": {"on_each_member's_sign": {"agree": 3, "disagree": 0}, "on_each_pair's_order": {"agree": 2, "disagree": 0, "too_close_to_tell": 1}, "mean_difference": -0.0333, "mean_absolute_difference_as_percent_of_the_mean_size": 15.2, "mean_absolute_difference_in_changes_between_members_as_percent_of_their_mean_size": 8.3}, "rev-vdW-DF2 against r²SCAN+rVV10": {"on_each_member's_sign": {"agree": 3, "disagree": 0}, "on_each_pair's_order": {"agree": 2, "disagree": 0, "too_close_to_tell": 1}, "mean_difference": 0.03, "mean_absolute_difference_as_percent_of_the_mean_size": 16.7, "mean_absolute_difference_in_changes_between_members_as_percent_of_their_mean_size": 50.0}, "ωB97M-V against r²SCAN+rVV10": {"on_each_member's_sign": {"agree": 3, "disagree": 0}, "on_each_pair's_order": {"agree": 2, "disagree": 0, "too_close_to_tell": 1}, "mean_difference": -0.0533, "mean_absolute_difference_as_percent_of_the_mean_size": 24.2, "mean_absolute_difference_in_changes_between_members_as_percent_of_their_mean_size": 8.3}, "RPBE against r²SCAN+rVV10": {"on_each_member's_sign": {"agree": 2, "disagree": 0, "too_close_to_tell": 1}, "on_each_pair's_order": {"agree": 2, "disagree": 0, "too_close_to_tell": 1}, "mean_difference": 0.137, "mean_absolute_difference_as_percent_of_the_mean_size": 62.1, "mean_absolute_difference_in_changes_between_members_as_percent_of_their_mean_size": 8.3}}}]}